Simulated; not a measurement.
{"material": "amorphous SiO₂/largely crystalline HfO₂ with an oxide layer of 50% Hg and 50% Lu", "family": "dipole layers between amorphous silica and largely crystalline hafnia", "design": {"dopant": "Lu", "codopant": "Hg", "share": 50}, "added_cations_1e14_per_cm2": {"Hg": 3.63, "Lu": 3.63}, "method": "Learned potentials made this structure. NEP89 quenched the two films, and PET-MAD relaxed them, and then, with every mass set to 25 u, melted the middle of the stack at 5000 K, held it at 3200 K for 4.5 ps, cooled it to 1400 K in 9 ps and then to 100 K, and relaxed it. r²SCAN at 500 eV (PAW, Γ point, dipole correction) then relaxed it for up to 12 steps, towards 0.12 eV/Å. Atoms tagged 0 stayed where the potentials put them, and those tagged 2 moved as one body. The undoped stacks' and crystalline oxides' values were calculated beforehand in the DFT code, with the same PAW files. A threshold shift is the vacuum step of a blank, which is the same stack with a layer of HfO₂, less this stack's.", "check_against_measurements": "This method missed its check: for six elements, differences between mean shifts were 0.32 V off, where 0.25 was allowed and predicting no change gives 0.44. That supports a large change's direction, and not its size. The other quantities are unchecked. No measured shift was compared for Hg. No measured shift was compared for Lu.", "limits": "There is no silicon channel, gate metal or fixed charge, and the layer was put at the interface by hand. The potentials have no explicit long-range electrostatics. PET-MAD's energies favour large dipoles more than r²SCAN's do, so it probably exaggerates differences between layers. The slab's free faces can set its gap. The melt's height is fixed by an assumed volume for each oxide, which the added thickness mostly repeats.", "note": "This is one small glass. Its step scatters from glass to glass by 0.6 to 1.2 V, depending on the layer, so only the mean of many is a prediction. A state's shares are as the DFT code divides it among the atoms, and another division would give other shares.", "zero_of_the_shifts": "The blank only adds HfO₂ to HfO₂, which should shift nothing, yet its vacuum step lies 0.26 ± 0.05 V from that of the stack with no layer, for an unknown cause. So the zero of these shifts is unsure by about that much, and those from the blank were mostly more negative than the measured ones.", "r2SCAN": {"vacuum_step_hafnia_less_silica_eV": -2.243, "slab_gap_eV": 0.435, "highest_filled_state_shares": {"O": 0.91, "Si": 0.03, "Hf": 0.0, "Hg": 0.0, "Lu": 0.05}, "lowest_empty_state_shares": {"O": 0.63, "Si": 0.0, "Hf": 0.03, "Hg": 0.33, "Lu": 0.01}, "threshold_shift_V": 0.348, "largest_force_left_eV_per_angstrom": 0.797, "dopants": {"Hg": {"effective_coordination_number": 3.46, "oxygen_bond_angstrom": 2.261, "share_of_its_oxygens_on_Si": 0.23, "share_of_its_oxygens_on_Hf": 0.85}, "Lu": {"effective_coordination_number": 5.36, "oxygen_bond_angstrom": 2.227, "share_of_its_oxygens_on_Si": 0.5, "share_of_its_oxygens_on_Hf": 0.6}}, "Si_O_Si_bridges": 42, "oxygens_on_one_Si": 13, "O_O_bonds": 0}, "structure_from_the_learned_potentials": {"cell_angstrom": [10.5, 10.5, 29.0], "elements": "O O O O Si Si O Si Si Si Si O O Si O O O O Si O O O Si O O O Si Si O Si Si Si Si O O O O Si O O O Si O Si O O O O Si O O O O O O Si Si O Si O O O O O Si O O O O Si O O Hf O O O O O O O O O O O O O O Hf O Hf O Hf O O Hf O O O O O Hf Hf O Hf O O O O O Hf O Hf Hf Hf O Hf O Hf O Hf O O O O O O Hf Hf Hf O Hf O O O Hf Hf Hf O O O O Hf Hf O Hg O O Lu Hg O O Hg Hg Lu O O O Lu O Lu O O", "tags": "111001101011111101001001001001000101011101111011100000110100111010100101112111121122211222112212121121212222222112221212121211122212112121121112111111111111111111", "positions_angstrom": [[1.64, 3.105, 10.74], [6.823, 6.176, 16.282], [1.056, 8.714, 11.807], [1.158, 9.436, 7.327], [10.282, 9.322, 8.133], [4.858, 3.864, 13.262], [3.986, 2.802, 14.138], [3.871, 9.848, 6.641], [9.646, 3.614, 13.953], [7.702, 5.45, 6.593], [3.84, 0.215, 9.554], [2.482, 0.111, 10.422], [4.128, 6.609, 10.99], [7.423, 7.306, 11.755], [5.568, 10.068, 13.372], [7.425, 7.007, 13.335], [6.388, 6.367, 6.394], [1.576, 5.687, 11.057], [8.786, 3.986, 8.986], [4.925, 8.612, 6.471], [10.258, 4.5, 9.409], [4.45, 1.598, 8.963], [5.206, 7.167, 7.154], [9.451, 10.197, 11.941], [5.641, 7.363, 8.719], [8.546, 9.056, 5.553], [4.85, 9.673, 14.818], [4.771, 2.083, 7.45], [7.656, 3.997, 5.858], [1.298, 4.467, 9.991], [1.164, 9.407, 5.715], [3.706, 4.853, 8.05], [9.131, 0.048, 5.956], [4.905, 4.919, 9.178], [3.899, 6.18, 7.114], [7.962, 3.51, 10.314], [9.299, 10.493, 7.586], [7.45, 3.114, 11.812], [7.758, 1.55, 12.108], [4.069, 8.279, 14.761], [9.624, 7.906, 7.673], [10.067, 8.92, 11.21], [2.374, 6.546, 13.298], [9.036, 0.921, 12.875], [3.623, 8.974, 12.103], [0.422, 7.996, 5.307], [1.997, 0.504, 12.93], [4.11, 0.441, 15.408], [5.368, 6.281, 9.958], [3.931, 3.467, 7.218], [6.352, 2.299, 7.317], [4.395, 0.877, 6.406], [0.125, 0.099, 5.25], [2.744, 9.601, 5.456], [8.967, 7.712, 11.285], [2.259, 9.844, 11.882], [9.46, 7.758, 6.037], [6.758, 6.133, 10.816], [7.792, 2.586, 6.664], [8.871, 6.288, 5.817], [3.587, 4.473, 12.375], [10.141, 2.107, 13.098], [5.063, 10.39, 10.573], [8.246, 1.367, 5.674], [5.157, 9.474, 11.904], [8.867, 2.793, 7.875], [5.866, 3.309, 12.081], [2.251, 5.004, 8.748], [7.91, 5.144, 8.198], [2.941, 5.934, 11.925], [3.472, 9.816, 8.229], [10.355, 9.357, 9.695], [1.65, 10.055, 18.397], [9.019, 7.33, 17.865], [1.446, 9.645, 23.748], [10.202, 7.845, 14.533], [9.012, 2.816, 15.27], [3.397, 6.12, 19.995], [8.483, 6.323, 20.11], [6.688, 6.147, 23.75], [3.687, 3.864, 17.697], [0.837, 8.026, 18.452], [1.76, 7.895, 21.931], [9.504, 9.65, 23.698], [9.5, 6.154, 23.705], [0.28, 9.869, 19.943], [0.316, 1.207, 18.247], [5.541, 0.897, 23.319], [4.291, 4.404, 21.738], [8.133, 6.151, 22.228], [1.141, 6.435, 16.196], [3.912, 2.189, 16.235], [4.29, 0.898, 21.732], [7.016, 4.399, 21.935], [9.682, 8.081, 19.653], [7.015, 0.899, 21.934], [5.718, 4.823, 14.211], [4.246, 6.157, 23.696], [6.09, 7.608, 18.373], [6.038, 9.221, 15.939], [5.545, 4.399, 23.322], [4.394, 0.954, 19.509], [7.015, 7.899, 21.937], [4.262, 4.176, 19.585], [1.764, 0.897, 21.93], [9.543, 0.899, 21.744], [9.502, 2.649, 23.699], [6.689, 9.649, 23.75], [1.761, 4.401, 21.925], [2.878, 9.647, 22.214], [4.248, 9.65, 23.687], [9.372, 0.882, 19.59], [10.337, 8.188, 16.498], [0.298, 0.897, 23.325], [9.542, 4.401, 21.745], [5.54, 7.898, 23.323], [3.081, 0.915, 17.978], [0.299, 4.398, 23.326], [8.827, 9.549, 16.689], [0.296, 7.896, 23.329], [3.048, 9.64, 20.036], [1.445, 6.144, 23.749], [8.286, 9.6, 19.866], [1.445, 2.651, 23.742], [6.068, 4.815, 18.975], [3.043, 2.616, 20.163], [7.476, 6.036, 18.253], [2.881, 6.149, 22.217], [8.131, 9.649, 22.226], [4.248, 2.65, 23.686], [7.372, 4.483, 15.392], [6.689, 2.648, 23.746], [0.94, 9.845, 16.504], [1.913, 2.459, 15.938], [8.133, 2.648, 22.225], [6.865, 2.802, 18.213], [2.88, 2.65, 22.212], [8.414, 2.615, 20.082], [5.587, 2.574, 19.83], [9.543, 7.896, 21.744], [9.341, 5.16, 14.738], [0.691, 6.15, 14.318], [4.468, 8.109, 19.552], [4.29, 7.897, 21.734], [2.116, 6.092, 18.101], [6.388, 8.526, 11.47], [8.281, 3.924, 12.973], [6.91, 9.857, 17.816], [1.16, 3.437, 17.598], [8.732, 0.276, 14.338], [0.702, 4.157, 13.635], [10.268, 4.307, 19.619], [7.972, 8.803, 14.198], [1.966, 2.588, 12.783], [5.567, 9.784, 19.625], [8.205, 1.223, 17.895], [6.089, 3.158, 16.33], [4.995, 7.313, 16.312], [5.597, 1.138, 17.782], [9.779, 0.941, 16.201], [3.54, 8.002, 17.808], [8.163, 4.286, 17.484]]}, "structure_after_r2SCAN": {"cell_angstrom": [10.5, 10.5, 29.0], "elements": "O O O O Si Si O Si Si Si Si O O Si O O O O Si O O O Si O O O Si Si O Si Si Si Si O O O O Si O O O Si O Si O O O O Si O O O O O O Si Si O Si O O O O O Si O O O O Si O O Hf O O O O O O O O O O O O O O Hf O Hf O Hf O O Hf O O O O O Hf Hf O Hf O O O O O Hf O Hf Hf Hf O Hf O Hf O Hf O O O O O O Hf Hf Hf O Hf O O O Hf Hf Hf O O O O Hf Hf O Hg O O Lu Hg O O Hg Hg Lu O O O Lu O Lu O O", "tags": "111001101011111101001001001001000101011101111011100000110100111010100101112111121122211222112212121121212222222112221212121211122212112121121112111111111111111111", "positions_angstrom": [[1.533, 3.214, 10.761], [6.853, 6.862, 16.028], [1.051, 8.905, 11.873], [1.158, 9.436, 7.327], [10.282, 9.322, 8.133], [4.88, 4.117, 12.993], [4.232, 2.972, 13.935], [3.871, 9.848, 6.641], [9.678, 3.896, 13.948], [7.702, 5.45, 6.593], [3.868, 0.205, 9.521], [2.549, 0.214, 10.455], [4.13, 6.742, 10.941], [7.456, 7.355, 11.797], [5.537, 10.517, 13.232], [7.612, 6.928, 13.367], [6.388, 6.367, 6.394], [1.53, 5.836, 10.985], [8.786, 3.986, 8.986], [4.925, 8.612, 6.471], [10.23, 4.586, 9.383], [4.45, 1.598, 8.963], [5.206, 7.167, 7.154], [9.452, 10.392, 11.943], [5.641, 7.363, 8.719], [8.546, 9.056, 5.553], [4.987, 10.121, 14.715], [4.771, 2.083, 7.45], [7.656, 3.997, 5.858], [1.251, 4.568, 9.965], [1.164, 9.407, 5.715], [3.706, 4.853, 8.05], [9.131, 0.048, 5.956], [4.887, 4.936, 9.212], [3.899, 6.18, 7.114], [8.029, 3.48, 10.315], [9.299, 10.493, 7.586], [7.498, 3.241, 11.806], [7.742, 1.723, 12.303], [4.179, 8.74, 14.716], [9.624, 7.906, 7.673], [10.068, 9.085, 11.234], [2.426, 6.712, 13.208], [9.056, 1.057, 12.965], [3.638, 9.117, 12.164], [0.422, 7.996, 5.307], [2.054, 0.675, 12.966], [4.241, 0.827, 15.431], [5.365, 6.316, 9.944], [3.931, 3.467, 7.218], [6.352, 2.299, 7.317], [4.395, 0.877, 6.406], [0.125, 0.099, 5.25], [2.744, 9.601, 5.456], [8.955, 7.885, 11.342], [2.285, 10.001, 11.922], [9.46, 7.758, 6.037], [6.754, 6.24, 10.833], [7.792, 2.586, 6.664], [8.871, 6.288, 5.817], [3.515, 4.576, 12.204], [10.161, 2.259, 13.207], [5.142, 10.247, 10.429], [8.246, 1.367, 5.674], [5.16, 9.605, 11.913], [8.867, 2.793, 7.875], [5.92, 3.525, 11.904], [2.251, 5.004, 8.748], [7.91, 5.144, 8.198], [2.908, 6.081, 11.816], [3.472, 9.816, 8.229], [10.371, 9.415, 9.706], [2.076, 10.547, 18.077], [9.417, 7.612, 17.557], [1.614, 10.554, 23.511], [10.258, 8.162, 14.459], [9.019, 3.193, 15.26], [3.616, 7.028, 19.759], [8.465, 7.303, 19.847], [6.857, 7.056, 23.514], [3.516, 4.958, 17.511], [1.039, 8.637, 18.37], [1.929, 8.804, 21.694], [9.672, 10.559, 23.461], [9.668, 7.063, 23.469], [0.472, 10.741, 19.404], [0.409, 2.314, 17.878], [5.709, 1.806, 23.082], [4.459, 5.314, 21.501], [8.301, 7.06, 21.992], [1.365, 6.957, 16.1], [4.298, 2.666, 15.975], [4.459, 1.806, 21.496], [7.184, 5.308, 21.698], [9.682, 8.978, 19.25], [7.184, 1.808, 21.698], [5.63, 5.246, 13.829], [4.415, 7.066, 23.459], [6.192, 8.363, 18.216], [6.222, 9.69, 15.782], [5.713, 5.308, 23.086], [4.537, 1.808, 19.342], [7.183, 8.808, 21.7], [4.441, 5.082, 19.425], [1.932, 1.806, 21.694], [9.711, 1.808, 21.508], [9.671, 3.558, 23.463], [6.858, 10.558, 23.514], [1.929, 5.31, 21.688], [3.047, 10.556, 21.978], [4.416, 10.559, 23.451], [9.553, 1.717, 19.368], [10.649, 8.672, 16.32], [0.466, 1.806, 23.089], [9.71, 5.31, 21.509], [5.708, 8.807, 23.086], [3.205, 1.728, 17.822], [0.467, 5.307, 23.09], [9.178, 10.01, 17.291], [0.464, 8.805, 23.092], [3.239, 10.529, 19.883], [1.613, 7.053, 23.512], [8.419, 10.533, 19.803], [1.614, 3.56, 23.505], [6.079, 5.601, 18.484], [3.214, 3.512, 19.891], [7.634, 6.786, 17.981], [3.049, 7.058, 21.981], [8.299, 10.558, 21.99], [4.416, 3.559, 23.45], [7.348, 5.288, 14.887], [6.858, 3.558, 23.51], [1.081, 10.471, 16.317], [2.367, 3.142, 15.727], [8.301, 3.558, 21.988], [7.028, 3.566, 17.942], [3.048, 3.559, 21.976], [8.57, 3.481, 19.812], [5.746, 3.43, 19.554], [9.711, 8.805, 21.508], [9.416, 5.519, 14.609], [0.77, 6.418, 14.289], [4.62, 8.967, 19.416], [4.458, 8.806, 21.498], [1.741, 6.572, 18.368], [6.393, 8.576, 11.836], [8.338, 4.174, 12.89], [6.99, 10.56, 17.686], [1.709, 3.832, 17.589], [8.77, 0.373, 14.438], [0.748, 4.373, 13.65], [10.114, 5.046, 19.206], [7.968, 8.844, 14.285], [1.967, 2.764, 12.749], [5.741, 10.639, 19.448], [8.278, 1.897, 17.73], [6.183, 3.95, 16.094], [4.894, 7.823, 16.367], [5.71, 1.903, 17.533], [9.808, 1.422, 16.113], [3.585, 9.154, 17.705], [8.412, 5.003, 17.458]]}, "run_times": ["melt and quench of 2 cells with the learned potential PET-MAD, 64 runs (162 atoms): 2,402 to 5,779 s each on 4 vCPUs (AMD EPYC, Intel Xeon).", "r²SCAN relaxation, 122 runs (162 atoms): 155 to 1,559 s each on 16 vCPUs (AMD EPYC, Intel Xeon).", "HSE06 single point, 3 runs (162 atoms): 502 to 911 s each on 16 vCPUs (AMD EPYC, Intel Xeon)."]}